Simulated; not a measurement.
{"formula": "CsPtO3", "space_group": "P6_3/mmc", "property": "relaxed structure and formation energy", "method": {"name": "r²SCAN", "program": "our DFT code", "known_error": "On oxides and halides in our tests, it missed measured formation enthalpies by 0.07 eV per atom and volumes by 1% on average. Its competing phases and elements may have used any of our builds. Put on one zero, their energies agreed within 0.13 meV per atom in nine of ten, but about one magnetic run in fifty ended in another state."}, "notes": ["A learned potential took the relaxation's first steps, and DFT finished it. No distortion of lower symmetry was looked for, except any that an order of spins or orbitals brings, so the crystal may be unstable against one.", "The values with spin–orbit coupling rest on a further run, with no atom moved and the spins started along c. All the others leave it out. In our tests on six compounds, our DFT code and VASP differed by 0.01 eV per atom on average in the coupling's effect on the formation energy.", "The hull is built from a list of measured and predicted phases of these elements, in the same method. Most of those were relaxed by a learned potential and then loosely by DFT, which in a few left the potential's cell as it was.", "In our tests the cohesive energies of 22 transition metals missed by 0.4 eV per atom on average, and a compound carries its elements' errors in proportion.", "The formation energy is relative to bcc Cs, fcc Pt and O₂ molecules.", "Our list of phases has no other structure of this formula, so none was compared.", "Its gap is called direct or indirect in the zone of the magnetic cell, which is twice as large as the crystal's primitive cell and folds its bands.", "With spin–orbit coupling a gap in r²SCAN is usually too narrow, so it needn't be nearer the real one than the gap without.", "r²SCAN can choose the wrong magnetic order, or give one to a crystal that really has none."], "caution": "Some of these results are doubtful; see the notes after them.", "structure": {"cell": {"a": 6.327, "c": 5.448}, "sites": [["Cs", "2c", "1/3", "2/3", 0.25], ["Pt", "2a", 0, 0, 0], ["O", "6h", 0.8678, 0.7356, 0.25]], "relaxed_in": "r²SCAN", "before_relaxation": {"source": "a calculated one from the Alexandria database", "space_group": "P6_3/mmc", "cell": {"a": 6.454, "c": 5.543}, "sites": [["Cs", "2c", "1/3", "2/3", 0.25], ["Pt", "2a", 0, 0, 0], ["O", "6h", 0.8687, 0.7374, 0.25]]}}, "values": {"formation_energy_eV_per_atom": -0.961, "energy_above_hull_meV_per_atom": 0, "cohesive_energy_eV_per_atom": 3.94, "band_gap_eV": 0.18, "gap_is_direct": false, "least_direct_gap_eV": 0.25, "density_g_per_cm3": 6.61, "volume_Å3_per_atom": 18.89, "magnetic_order": "antiferromagnetic", "kind_of_order_is_decided_in_this_method": true, "net_moment_μB_per_formula_unit": 0.0, "formation_energy_with_spin_orbit_eV_per_atom": -0.988, "band_gap_with_spin_orbit_eV": 0.0, "dimensions_of_bonding": 3, "is_polar": false, "nearest_neighbours_Å": {"Pt–O": 1.99, "Cs–O": 3.19}, "neighbours": {"Cs": "12 O (6 at 3.19 and 6 at 3.50 Å) [distorted CsO₁₂ anticuboctahedron]", "Pt": "6 O at 1.99 Å [PtO₆ octahedron, angles 78 to 102°]", "O": "2 Pt at 1.99 Å (86° apart) and 4 Cs (2 at 3.19 and 2 at 3.50 Å)"}, "shortest_distances_of_other_pairs_Å": {"Pt–Pt": 2.72, "Cs–Pt": 3.9}, "lowest_mixture_of_other_formulas": [{"formula": "Cs2Pt3O8", "space_group": "C2/m", "share_of_atoms": 0.578, "formation_energy_eV_per_atom": -0.885, "structure_is_from": "Alexandria"}, {"formula": "Cs4Pt3O9", "space_group": "P1", "share_of_atoms": 0.356, "formation_energy_eV_per_atom": -1.031, "structure_is_by_analogy": true}, {"formula": "CsO2", "space_group": "C2/c", "share_of_atoms": 0.067, "formation_energy_eV_per_atom": -0.957, "structure_is_from": "our own calculations"}], "energy_above_that_mixture_meV_per_atom": -19}, "notes_on_the_results": {"notes": ["Through its 6 O, Pt shares faces with 2 Pt. That count leaves out Cs.", "The relaxed crystal is itself among the listed phases, one from Alexandria.", "With spin–orbit coupling any gap is at most 0.05 eV.", "In r²SCAN, a gap as narrow as this crystal's is often half the real one, or less.", "Spin–orbit coupling takes its largest spin moment from 0.18 to 0.03 μB."]}, "run_times": {"relaxation_and_ground_state": ["The learned potential PET-MAD, first guess at the structure, which DFT may not use (10 atoms): 15 s on 4 vCPUs (AMD EPYC).", "Our DFT code, r²SCAN single point, 11 runs: from 9 s (10 atoms, 150 k-points, light settings) to 46 s (10 atoms, 576 k-points, spin-polarised) on 4 vCPUs (Intel Xeon), summing to 4.5 min.", "Our DFT code, r²SCAN single point, 6 runs (spin-polarised): from 9 s (20 atoms, 108 k-points, light settings) to 23 s (20 atoms, 384 k-points) on 16 vCPUs (AMD EPYC), summing to 77 s.", "Our DFT code, r²SCAN relaxation, 3 runs (spin-polarised): from 16 s (10 atoms, 252 k-points, 6 steps) to 21 s (20 atoms, 108 k-points, 3 steps) on 16 vCPUs, summing to 54 s.", "Our DFT code, r²SCAN relaxation (10 atoms, 252 k-points, 3 steps): 14 s on 4 vCPUs (Intel Xeon).", "Our DFT code, r²SCAN single point with band energies, 4 runs (20 atoms, spin-polarised): from 9 s (32 k-points, bands at 10 k-points) to 1.8 min (384 k-points, bands at 36 k-points) on 16 vCPUs, summing to 3.5 min.", "Our DFT code, r²SCAN+SOC single point with band energies, 2 runs (20 atoms, 32 k-points, bands at 10 k-points): 23 to 31 s each on 16 vCPUs (AMD EPYC).", "Our DFT code, r²SCAN+SOC single point with band energies (20 atoms, 32 k-points, bands at 10 k-points): 14 min on 16 vCPUs (Intel Xeon).", "Together these used 5.9 vCPU-hours."]}}